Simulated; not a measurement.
{"formula": "LiGdAuAl", "space_group": "F-43m", "property": "magnetic ground state among collinear orders", "method": {"name": "r²SCAN", "program": "dft", "known_error": "On compounds whose moments are Gd's in our tests, it told rightly whether a magnet has a net moment or is an antiferromagnet in 74 of 88, and gave a net moment to 14 of the 68 antiferromagnets. Its competing phases and elements may have used any of our builds. Put on one zero, their energies agreed within 0.13 meV per atom in nine of ten, but about one magnetic run in fifty ended in another state."}, "notes": ["The moments are spins alone, and a site's is that within a sphere whose radius is about 0.4 of its atom's shortest bond.", "The values with spin–orbit coupling rest on a further run, with no atom moved and the spins started along c. All the others leave it out.", "In an intermetallic compound, boride, carbide or silicide of a transition metal, the gap in r²SCAN can be too wide as well as too narrow."], "caution": "Some of these results are doubtful; see the notes after them.", "values": {"magnetic_order": "antiferromagnetic", "kind_of_order_is_decided_in_this_method": true, "net_moment_μB_per_formula_unit": 0.0, "site_moments_μB": {"Gd": [7.11, -7.11]}, "with_spin_orbit": {"sizes_of_spin_moments_μB": {"Gd": 7.08}}, "without_it_on_the_same_k_points": {"sizes_of_spin_moments_μB": {"Gd": 7.11}}, "list_of_orders": [{"order": "the ground state's order (spins opposed in 2/3 of the Gd–Gd pairs at 4.75 Å and 1/3 at 6.71 Å)", "energy_meV_per_magnetic_atom": -27}, {"order": "spins opposed in half of the Gd–Gd pairs at 4.75 Å and all at 6.71 Å", "energy_meV_per_magnetic_atom": -26}, {"order": "spins opposed in 2/3 of the Gd–Gd pairs at 4.75 Å and none at 6.71 Å", "energy_meV_per_magnetic_atom": -23}, {"order": "parallel spins", "energy_meV_per_magnetic_atom": 0}]}, "structure": {"cell": {"a": 6.712}, "sites": [["Li", "4a", 0, 0, 0], ["Gd", "4c", 0.25, 0.25, 0.25], ["Au", "4b", 0.5, 0.5, 0.5], ["Al", "4d", 0.75, 0.75, 0.75]], "relaxed_in": "r²SCAN", "starting_structure": "a calculated one from the Alexandria database"}, "ground_state": {"method": "r²SCAN", "program": "dft", "energy_above_hull_meV_per_atom": 11}, "notes_on_the_results": {"notes": ["By their coarse meshes of k-points, the list's energies can be several meV off.", "Spins are opposed in 2/3 of the Gd–Gd pairs at 4.75 Å and in 1/3 at 6.71 Å.", "This is the lowest state found from four collinear starts. The list's distances and energies, per Gd, are from rougher runs with fewer k-points, on the structure relaxed from parallel spins. With the full k-points, and relaxed only where that promised a gain, this state lies 26 meV per Gd below parallel spins. Relaxing this order promised next to no gain, so its structure is the one to which the parallel start relaxed. In the list, the state at 0 is a metal."]}}